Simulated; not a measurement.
{"formula": "NiCuAu2", "space_group": "Cmmm", "property": "Mössbauer parameters", "of": {"nucleus": "197Au"}, "method": {"name": "r²SCAN", "program": "dft", "known_error": "Those of linear gold(I) were 11 to 38% too small, and those of square-planar gold(III) up to 1.9 mm/s off, most of all where the measured one is near zero. These runs use the DFT code's usual PAW data, as the ground state did."}, "notes": ["The hyperfine field rests on the calculated magnetic order, leaves out its orbital and dipolar parts, which can be as large, and isn't given as a value. It has hardly been tested at this nucleus, and may be several times off.", "Spin–orbit coupling is left out, which can move the gradients at and beside Au. In our tests it moved some heavy elements' by next to nothing, and Bi's in Bi₂Se₃ by over half.", "The gradients are those of the magnetic state, whose order, uneven filling of the orbitals or slight distortion can give a site a gradient or an asymmetry that the structure's symmetry forbids.", "A range runs over a site's atoms, which the magnetic state makes differ."], "caution": "The crystal's structure or ground state is in some doubt; see the notes after the results.", "values": {"sites": {"Au": {"isomer_shift_mm_per_s": null, "quadrupole_splitting_mm_per_s": {"from": 0.58, "to": 0.62}, "Vzz_1e21_V_per_m2": {"from": 5.5, "to": 5.89}, "asymmetry": {"from": 0.0, "to": 0.05}, "contact_hyperfine_field_T": null}}}, "structure": {"cell": {"a": 5.755, "b": 6.94, "c": 2.847}, "sites": [["Ni", "2a", 0, 0, 0], ["Cu", "2b", 0.5, 0, 0], ["Au", "4f", 0.25, 0.25, 0.5]], "relaxed_in": "r²SCAN", "starting_structure": "a calculated one from the Alexandria database"}, "ground_state": {"method": "r²SCAN", "program": "dft", "energy_above_hull_meV_per_atom": 62, "magnetic_order": "antiferromagnetic", "kind_of_order_is_decided_in_this_method": false}, "notes_on_the_results": {"notes": ["The parameters are for atoms at rest. Velocities are for the γ ray of 77.3 keV. The splitting has the sign of eQVzz, for the ground level's tabulated quadrupole moment Q of +547 mb (Stone, IAEA, INDC(NDS)-0833, 2021).", "At Au the isomer shift comes out as +1.78 mm/s.", "At Au the calculation gives a contact hyperfine field of zero.", "By Löwdin's projections in the DFT code, Au's d orbitals hold 9.73 electrons, and dxy + dx²−y² − (dxz + dyz)/2 − dz² is −0.02, with z along the axis of Vzz. These counts move charge from anions to cations, so they compare only between sites with like neighbours, and to about 0.03 electron. A positive imbalance makes Vzz more positive, but uneven p orbitals, which aren't counted, often outweigh it.", "The isomer shift is against a source in Pt, from the density at the nucleus by a straight line that is fitted to the measured shifts of 12 sites. It misses those by nearly a fifth of their range, so the shift isn't given as a value.", "The remaining notes are on the crystal's structure and ground state.", "The magnetic order is undecided, since the lowest states are too close to rank with confidence. DFT often gives a metal weak moments that the real one lacks, so this one's may not be real."]}, "run_times": {"this_property": ["r²SCAN single point with electric field gradients (16 atoms, 864 k-points, spin-polarised): 3.4 min on 16 vCPUs (Intel Xeon).", "r²SCAN single point with electric field gradients on a coarser k-mesh as a check (16 atoms, 420 k-points, spin-polarised): 86 s on 16 vCPUs (Intel Xeon).", "r²SCAN single point (16 atoms, 960 k-points, spin-polarised): 3.2 min on 16 vCPUs (AMD EPYC).", "Together these used 2.1 vCPU-hours."]}}